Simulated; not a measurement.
{"formula": "CaCuSF", "space_group": "P4/nmm", "property": "electric field gradients and quadrupole couplings", "method": {"name": "r²SCAN", "program": "dft", "known_error": "In our tests on 74 crystals, 83 quadrupole couplings of various elements lay typically 10% from the measured ones, and within 25% four times in five, though small ones can be far off."}, "notes": ["The gradients are for atoms at rest. Vzz is the tensor's principal value of largest size. A coupling is the size of eQVzz/h, for the isotope's tabulated quadrupole moment Q (Stone, IAEA, INDC(NDS)-0833, 2021).", "The remaining notes are on the crystal's structure and ground state.", "r²SCAN puts Cu's and Ag's filled d levels too high, so such a compound's gap is typically 0.6 to 1.1 eV too narrow, and can close."], "structure": {"origin_choice": 2, "cell": {"a": 3.784, "c": 8.382}, "sites": [["Ca", "2c", 0.25, 0.25, 0.3402], ["Cu", "2a", 0.75, 0.25, 0], ["S", "2c", 0.25, 0.25, 0.8247], ["F", "2b", 0.75, 0.25, 0.5]], "relaxed_in": "r²SCAN", "starting_structure": "a calculated one, made by putting other elements into a structure from the Materials Project or the Crystallography Open Database and relaxing it with the learned potential PET-OMat"}, "values": {"sites": {"Ca": {"Vzz_1e21_V_per_m2": 0.58, "asymmetry": 0.0, "isotope": "43Ca", "quadrupole_coupling_size_MHz": 0.569, "highest_NQR_line_MHz": 0.122}, "Cu": {"Vzz_1e21_V_per_m2": -0.21, "asymmetry": 0.0, "Vzz_axis": "along c", "isotope": "63Cu", "quadrupole_coupling_size_MHz": 1.11, "highest_NQR_line_MHz": 0.555}, "S": {"Vzz_1e21_V_per_m2": 0.59, "asymmetry": 0.0, "isotope": "33S", "quadrupole_coupling_size_MHz": 0.996, "highest_NQR_line_MHz": 0.498}, "F": {"Vzz_1e21_V_per_m2": 1.42, "asymmetry": 0.0}}}, "ground_state": {"method": "r²SCAN", "program": "dft", "energy_above_hull_meV_per_atom": 3, "magnetic_order": "none"}, "notes_on_the_results": {"notes": ["By Löwdin's projections, Cu's d orbitals hold 9.83 electrons, and dxy + dx²−y² − (dxz + dyz)/2 − dz² is +0.01, with z along the axis of Vzz. These counts move charge from anions to cations, so they compare only between sites with like neighbours, and to about 0.03 electron. A positive imbalance makes Vzz more positive, but uneven p orbitals, which aren't counted, often outweigh it."]}, "run_times": {"this_property": ["r²SCAN single point with electric field gradients (8 atoms, 294 k-points): 7 s on 4 vCPUs (AMD EPYC).", "r²SCAN single point (8 atoms, 294 k-points): 8 s on 4 vCPUs (AMD EPYC).", "Together these used 60 vCPU-seconds."]}}